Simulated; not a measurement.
{"material": "amorphous SiO₂/largely crystalline HfO₂ with an oxide layer of 50% Ag and 50% Y, at 10.9×10¹⁴ cations/cm²", "family": "thinner and thicker dipole layers between amorphous silica and largely crystalline hafnia", "design": {"dopant": "Ag", "codopant": "Y", "share": 50, "cations": 12}, "added_cations_1e14_per_cm2": {"Ag": 5.44, "Y": 5.44}, "method": "Learned potentials made this structure. NEP89 quenched the two films, and PET-MAD relaxed them, and then, with every mass set to 25 u, melted the middle of the stack at 5000 K, held it at 3200 K for 4.5 ps, cooled it to 1400 K in 9 ps and then to 100 K, and relaxed it. r²SCAN at 500 eV (PAW, Γ point, dipole correction) then relaxed it for up to 12 steps, towards 0.12 eV/Å. Atoms tagged 0 stayed where the potentials put them, and those tagged 2 moved as one body. The undoped stacks' and crystalline oxides' values were calculated beforehand in the DFT code, with the same PAW files. A threshold shift is the vacuum step of a blank, which is the same stack with a layer of HfO₂, less this stack's. The blank's layer has as many cations as this one. What HSE06 adds to the blank is taken from a blank with eight. No cell was tested for whether bonds still join the silica to the hafnia.", "check_against_measurements": "At this dose the method failed its check. With La, Al and Y, mean shifts from the blank were 0.37 V off, where predicting no shift gives 0.29, though the three came out in the measured order. From the stack with no layer, which wasn't the check's zero, they were 0.20 V off. The measured values were interpolated or scaled from other doses, and the other elements and quantities are unchecked at this one. No measured shift was compared for Ag. Measured with Y alone, in other stacks: −0.14 V for 0.1 nm of its oxide, and −0.22 V for 0.7 nm (Zheng et al., IEEE Transactions on Electron Devices, 2022).", "limits": "There is no silicon channel, gate metal or fixed charge, and the layer was put at the interface by hand. The potentials have no explicit long-range electrostatics. PET-MAD's energies favour large dipoles more than r²SCAN's do, so it probably exaggerates differences between layers. The slab's free faces can set its gap. The melt's height is fixed by an assumed volume for each oxide, which the added thickness mostly repeats.", "note": "This is one small glass. Its step scatters from glass to glass by 0.6 to 1.2 V, depending on the layer, so only the mean of many is a prediction. A state's shares are as the DFT code divides it among the atoms, and another division would give other shares.", "zero_of_the_shifts": "The blank only adds HfO₂ to HfO₂, which should shift nothing, yet its vacuum step lies 0.41 ± 0.05 V from that of the stack with no layer, for an unknown cause. So the zero of these shifts is unsure by about that much, and those from the blank were mostly more negative than the measured ones.", "threshold_shift_of_all_cells_V": {"mean": -1.019, "standard_error": 0.088, "cells": 117, "mean_from_the_stack_with_no_layer": -0.579}, "r2SCAN": {"vacuum_step_hafnia_less_silica_eV": -2.245, "slab_gap_eV": 2.912, "highest_filled_state_shares": {"O": 0.47, "Si": 0.01, "Hf": 0.01, "Y": 0.01, "Ag": 0.5}, "lowest_empty_state_shares": {"O": 0.47, "Si": 0.02, "Hf": 0.16, "Y": 0.05, "Ag": 0.3}, "threshold_shift_V": 1.148, "largest_force_left_eV_per_angstrom": 0.116, "dopants": {"Ag": {"effective_coordination_number": 3.1, "oxygen_bond_angstrom": 2.311, "share_of_its_oxygens_on_Si": 0.63, "share_of_its_oxygens_on_Hf": 0.26}, "Y": {"effective_coordination_number": 4.68, "oxygen_bond_angstrom": 2.235, "share_of_its_oxygens_on_Si": 0.44, "share_of_its_oxygens_on_Hf": 0.48}}, "Si_O_Si_bridges": 41, "oxygens_on_one_Si": 14, "O_O_bonds": 0}, "structure_from_the_learned_potentials": {"cell_angstrom": [10.5, 10.5, 31.0], "elements": "O O Si O Si Si Si O O O O Si O O O O O O O Si O Si O Si O Si Si O O Si O Si O O O O O Si O O Si O Si Si O O Si O O O O Si Si O O O Si O Si O O O O O O O O Si O Si Si O O O O O Hf O O Hf Hf Hf O O Hf O O O O O Hf O O Hf Hf Hf Hf O O O O O Hf O Hf O O O Hf O O O O O O O Hf Hf Hf Hf Hf O Hf Hf O O O O O O Hf O O Hf O O O Hf O O Hf O O O O Y Ag O Ag O O O Y O Ag Y Ag O Y O O Ag O O Y Y O Ag", "tags": "101011100100100101101010100100100100001110111010000001001110011101100010112121111111211222211212121111211221211222221111112121111111211112211111111111111111111111111111", "positions_angstrom": [[3.188, 4.405, 12.258], [4.858, 1.587, 7.951], [5.079, 6.968, 9.8], [4.294, 5.002, 7.029], [0.181, 5.983, 11.094], [4.364, 3.949, 13.32], [4.959, 3.613, 17.208], [9.667, 4.363, 6.433], [8.791, 8.791, 8.577], [3.512, 1.36, 10.34], [9.619, 6.216, 8.097], [8.195, 3.984, 7.054], [4.356, 6.311, 11.063], [8.882, 0.385, 5.482], [7.023, 5.058, 6.698], [10.06, 4.646, 10.418], [2.601, 3.229, 6.218], [4.395, 2.348, 13.277], [8.486, 2.583, 11.013], [2.325, 1.642, 6.318], [2.259, 9.803, 19.174], [7.65, 1.052, 6.328], [1.228, 4.535, 19.144], [9.894, 7.629, 8.833], [9.161, 0.75, 12.77], [5.708, 5.776, 7.286], [1.197, 8.036, 6.557], [7.552, 4.936, 11.046], [0.794, 8.129, 8.155], [0.125, 5.529, 7.003], [6.088, 8.088, 10.442], [8.999, 10.402, 8.582], [2.305, 1.253, 7.921], [10.473, 6.013, 12.679], [0.942, 1.291, 5.576], [7.701, 0.554, 7.88], [5.988, 5.991, 8.874], [3.509, 1.893, 8.828], [7.814, 9.177, 12.162], [8.222, 4.778, 13.763], [2.96, 5.989, 11.825], [0.524, 9.231, 5.705], [6.526, 8.219, 12.037], [8.504, 9.922, 13.44], [2.361, 10.264, 13.307], [8.339, 3.732, 8.651], [2.613, 3.647, 15.464], [3.242, 3.494, 8.838], [4.696, 9.592, 7.394], [5.389, 7.23, 6.624], [7.774, 2.646, 6.275], [4.857, 0.524, 6.693], [4.173, 8.086, 7.302], [6.942, 6.823, 12.711], [3.883, 7.493, 8.796], [3.593, 0.827, 5.709], [8.595, 3.989, 10.233], [2.685, 7.028, 13.043], [7.198, 5.23, 12.604], [1.544, 5.079, 7.663], [6.196, 0.616, 5.794], [0.513, 1.972, 11.488], [5.25, 8.89, 12.765], [10.025, 7.316, 10.41], [0.556, 6.672, 5.936], [9.32, 0.336, 10.098], [1.766, 5.994, 10.746], [10.387, 0.167, 6.062], [2.803, 8.039, 6.441], [2.924, 4.26, 7.433], [9.546, 1.389, 11.316], [10.269, 0.291, 7.672], [2.563, 2.642, 22.682], [8.493, 0.805, 22.694], [5.996, 4.431, 23.694], [7.295, 9.685, 21.082], [1.722, 6.177, 24.671], [5.13, 7.751, 19.431], [10.397, 9.299, 17.027], [1.408, 3.019, 20.557], [5.93, 2.201, 20.103], [3.554, 0.777, 18.225], [2.173, 2.034, 19.018], [8.417, 7.937, 22.65], [9.407, 0.929, 24.449], [6.915, 4.03, 19.413], [0.571, 1.151, 21.13], [5.995, 0.93, 23.701], [8.193, 2.678, 24.796], [3.051, 7.929, 24.632], [6.884, 6.183, 23.076], [3.783, 4.555, 14.72], [0.261, 7.706, 21.172], [1.722, 9.674, 24.674], [3.895, 7.871, 22.724], [6.885, 2.68, 23.076], [9.031, 0.965, 20.7], [8.191, 6.173, 24.791], [5.036, 2.666, 21.996], [7.348, 6.213, 21.014], [9.508, 2.769, 19.639], [3.679, 2.826, 16.456], [9.409, 4.429, 24.436], [1.772, 2.713, 14.429], [8.105, 2.698, 17.826], [3.047, 0.927, 24.622], [10.47, 2.671, 23.733], [2.752, 7.851, 21.042], [6.885, 9.681, 23.079], [7.597, 2.56, 21.278], [4.944, 6.156, 22.116], [8.19, 9.675, 24.802], [10.469, 6.176, 23.735], [10.469, 9.675, 23.744], [5.994, 7.931, 23.703], [0.682, 4.424, 25.509], [3.873, 4.446, 22.764], [4.001, 0.9, 22.837], [1.668, 8.76, 17.393], [8.753, 4.549, 20.618], [0.385, 5.448, 17.577], [4.702, 0.585, 20.183], [9.407, 7.929, 24.445], [8.774, 7.909, 20.47], [3.049, 4.431, 24.621], [2.48, 6.084, 22.825], [7.388, 1.133, 19.203], [2.392, 9.9, 22.702], [6.504, 3.507, 16.613], [2.662, 10.433, 16.667], [1.454, 6.151, 20.547], [4.858, 9.642, 22.373], [0.682, 0.929, 25.518], [6.052, 9.463, 19.361], [5.26, 10.188, 17.715], [7.198, 7.48, 15.984], [8.361, 4.494, 22.682], [1.721, 2.676, 24.669], [0.68, 7.923, 25.516], [9.834, 9.698, 20.157], [1.305, 9.486, 20.906], [9.477, 6.128, 19.538], [2.199, 7.898, 15.663], [3.15, 4.574, 20.815], [9.178, 4.286, 17.293], [8.291, 9.339, 16.52], [10.349, 3.722, 13.53], [1.612, 4.597, 16.284], [0.842, 0.416, 14.976], [7.789, 8.599, 18.737], [5.788, 4.552, 12.988], [9.629, 9.044, 14.226], [7.984, 5.533, 15.796], [7.444, 10.299, 14.606], [0.44, 1.313, 17.648], [5.294, 5.716, 19.838], [5.399, 7.182, 17.073], [1.426, 7.027, 18.549], [2.434, 1.689, 12.36], [4.654, 5.086, 17.772], [9.976, 6.474, 16.012], [4.628, 10.235, 11.113], [4.901, 2.523, 18.444], [8.844, 1.224, 16.854], [0.504, 7.318, 14.31], [3.544, 8.791, 14.134], [0.253, 4.571, 21.39], [5.914, 1.104, 14.017]]}, "structure_after_r2SCAN": {"cell_angstrom": [10.5, 10.5, 31.0], "elements": "O O Si O Si Si Si O O O O Si O O O O O O O Si O Si O Si O Si Si O O Si O Si O O O O O Si O O Si O Si Si O O Si O O O O Si Si O O O Si O Si O O O O O O O O Si O Si Si O O O O O Hf O O Hf Hf Hf O O Hf O O O O O Hf O O Hf Hf Hf Hf O O O O O Hf O Hf O O O Hf O O O O O O O Hf Hf Hf Hf Hf O Hf Hf O O O O O O Hf O O Hf O O O Hf O O Hf O O O O Y Ag O Ag O O O Y O Ag Y Ag O Y O O Ag O O Y Y O Ag", "tags": "101011100100100101101010100100100100001110111010000001001110011101100010112121111111211222211212121111211221211222221111112121111111211112211111111111111111111111111111", "positions_angstrom": [[3.146, 4.394, 12.221], [4.858, 1.587, 7.951], [5.062, 6.953, 9.791], [4.294, 5.002, 7.029], [0.176, 5.96, 11.06], [4.342, 3.885, 13.211], [5.086, 3.118, 17.004], [9.667, 4.363, 6.433], [8.791, 8.791, 8.577], [3.533, 1.299, 10.319], [9.619, 6.216, 8.097], [8.195, 3.984, 7.054], [4.348, 6.285, 11.049], [8.882, 0.385, 5.482], [7.023, 5.058, 6.698], [10.041, 4.621, 10.41], [2.601, 3.229, 6.218], [4.44, 2.287, 13.064], [8.507, 2.551, 11.025], [2.325, 1.642, 6.318], [2.392, 9.372, 18.992], [7.65, 1.052, 6.328], [1.31, 4.113, 18.979], [9.894, 7.629, 8.833], [9.178, 0.674, 12.765], [5.708, 5.776, 7.286], [1.197, 8.036, 6.557], [7.477, 4.867, 10.97], [0.794, 8.129, 8.155], [0.125, 5.529, 7.003], [6.045, 8.086, 10.434], [8.999, 10.402, 8.582], [2.305, 1.253, 7.921], [10.471, 5.946, 12.648], [0.942, 1.291, 5.576], [7.701, 0.554, 7.88], [5.988, 5.991, 8.874], [3.509, 1.893, 8.828], [7.723, 9.21, 12.071], [8.211, 4.603, 13.611], [2.938, 5.977, 11.79], [0.524, 9.231, 5.705], [6.493, 8.17, 12.021], [8.456, 9.849, 13.369], [2.312, 10.08, 13.35], [8.339, 3.732, 8.651], [2.694, 3.315, 15.364], [3.242, 3.494, 8.838], [4.696, 9.592, 7.394], [5.389, 7.23, 6.624], [7.774, 2.646, 6.275], [4.857, 0.524, 6.693], [4.173, 8.086, 7.302], [7.027, 6.788, 12.635], [3.883, 7.493, 8.796], [3.593, 0.827, 5.709], [8.584, 3.951, 10.226], [2.641, 6.999, 13.003], [7.171, 5.181, 12.527], [1.544, 5.079, 7.663], [6.196, 0.616, 5.794], [0.535, 1.92, 11.503], [5.229, 8.788, 12.814], [10.015, 7.306, 10.409], [0.556, 6.672, 5.936], [9.332, 0.318, 10.097], [1.753, 5.983, 10.695], [10.387, 0.167, 6.062], [2.803, 8.039, 6.441], [2.924, 4.26, 7.433], [9.561, 1.352, 11.322], [10.269, 0.291, 7.672], [2.676, 2.107, 22.51], [8.6, 0.251, 22.472], [6.082, 3.892, 23.488], [7.359, 9.078, 20.882], [1.807, 5.638, 24.464], [5.242, 7.237, 19.158], [10.537, 8.846, 16.671], [1.581, 2.59, 20.306], [6.072, 1.667, 19.878], [3.725, 0.262, 18.017], [2.338, 1.578, 18.758], [8.495, 7.406, 22.465], [9.492, 0.39, 24.242], [7.032, 3.514, 19.23], [0.716, 0.678, 20.89], [6.08, 0.392, 23.495], [8.278, 2.14, 24.589], [3.137, 7.39, 24.426], [6.97, 5.644, 22.869], [3.794, 4.332, 14.683], [0.334, 7.254, 21.051], [1.807, 9.136, 24.468], [3.981, 7.333, 22.516], [6.971, 2.141, 22.87], [9.196, 0.51, 20.483], [8.276, 5.634, 24.585], [5.141, 2.126, 21.774], [7.44, 5.704, 20.814], [9.602, 2.313, 19.43], [3.806, 2.397, 16.218], [9.494, 3.89, 24.229], [1.825, 2.457, 14.309], [8.236, 2.26, 17.612], [3.133, 0.388, 24.415], [10.556, 2.132, 23.526], [2.837, 7.341, 20.833], [6.971, 9.142, 22.873], [7.713, 2.018, 21.085], [5.029, 5.62, 21.907], [8.276, 9.136, 24.595], [10.555, 5.638, 23.529], [10.554, 9.136, 23.537], [6.08, 7.392, 23.496], [0.767, 3.885, 25.302], [3.967, 3.903, 22.566], [4.098, 0.37, 22.641], [1.761, 8.315, 17.248], [8.867, 4.049, 20.433], [0.416, 5.069, 17.428], [4.848, 0.05, 19.951], [9.492, 7.39, 24.238], [8.862, 7.443, 20.3], [3.135, 3.892, 24.414], [2.567, 5.554, 22.616], [7.55, 0.624, 18.982], [2.47, 9.376, 22.499], [6.619, 2.996, 16.412], [2.945, 9.857, 16.425], [1.482, 5.695, 20.396], [4.937, 9.108, 22.18], [0.767, 0.39, 25.311], [6.194, 8.924, 19.113], [5.473, 9.743, 17.486], [7.235, 7.136, 15.856], [8.434, 3.963, 22.482], [1.806, 2.137, 24.462], [0.766, 7.384, 25.309], [9.941, 9.219, 19.957], [1.408, 9.008, 20.705], [9.615, 5.648, 19.409], [2.334, 7.396, 15.612], [3.227, 4.006, 20.634], [9.221, 3.911, 17.156], [8.358, 8.987, 16.303], [10.461, 3.656, 13.337], [1.701, 4.158, 16.284], [0.712, 0.217, 14.878], [7.949, 8.098, 18.54], [5.732, 4.61, 12.976], [9.514, 8.856, 14.111], [8.039, 5.2, 15.659], [7.411, 10.195, 14.565], [0.61, 1.047, 17.511], [5.412, 5.222, 19.615], [5.281, 6.684, 16.643], [1.428, 6.641, 18.437], [2.453, 1.457, 12.321], [4.807, 4.59, 17.58], [10.046, 6.094, 15.865], [4.727, 10.241, 11.157], [5.025, 2.023, 18.239], [9.11, 0.842, 16.656], [0.539, 7.218, 14.26], [3.567, 8.704, 14.25], [0.343, 4.037, 21.231], [5.921, 1.032, 13.882]]}, "run_times": ["melt and quench of 2 cells with the learned potential PET-MAD, 64 runs (168 atoms): 2,908 to 5,626 s each on 4 vCPUs (AMD EPYC, Intel Xeon).", "r²SCAN relaxation, 120 runs (168 atoms): 112 to 866 s each on 16 vCPUs (AMD EPYC, Intel Xeon).", "HSE06 single point, 4 runs (168 atoms): 666 to 1,757 s each on 16 vCPUs (AMD EPYC, Intel Xeon)."]}